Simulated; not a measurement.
{"formula": "MgSe", "space_group": "Fm-3m", "property": "point defect", "of": {"defect": "As on Se's site"}, "method": {"name": "DD-RSH-CAM supercell at one k-point, with the atoms held where r²SCAN left them after a search in PBEsol, and corrected for its size", "program": "VASP 6.6.1, with our DFT code for the band gap and the permittivities, and pydefect 0.10.1 for the correction", "known_error": "Four deep acceptors' levels were 0.4 to 1.2 eV deeper than measured."}, "notes": ["Only the nearest neighbours are listed, so longer bonds may be left out.", "The remaining notes are on the crystal's structure and ground state.", "A real form can lie above another if it is made at high pressure or temperature. DFT can also misrank two forms, as r²SCAN puts rutile above anatase, and hcp Co above bcc.", "The gap in r²SCAN is typically 20 to 30% too narrow, by our tests."], "structure": {"cell": {"a": 5.473}, "sites": [["Mg", "4a", 0, 0, 0], ["Se", "4b", 0.5, 0.5, 0.5]], "relaxed_in": "r²SCAN", "starting_structure": "a measured one from the Crystallography Open Database"}, "values": {"host_band_gap_eV": 3.09, "stable_charges": [3, 1, 0, -1], "transition_levels": [{"charges": "+3/+1", "above_valence_band_eV": 0.72, "below_conduction_band_eV": 2.37}, {"charges": "+1/0", "above_valence_band_eV": 0.92, "below_conduction_band_eV": 2.17}, {"charges": "0/-1", "above_valence_band_eV": 1.18, "below_conduction_band_eV": 1.91}]}, "ground_state": {"method": "r²SCAN", "program": "our DFT code", "energy_above_hull_meV_per_atom": 11, "magnetic_order": "none"}, "notes_on_the_results": {"notes": ["Charges from +3 to −1 were calculated, in a supercell of 54 atoms whose images lie 11.6 Å apart. There, at one mean-value k-point, away from Γ, VASP relaxed 16 defect structures with PBEsol, and then, with r²SCAN, the best at each charge that the defect held. A relaxation stops, often at its first step in the second functional, once it is predicted to gain under 4 meV more in the first or 8 meV in the second, and that gain is counted. One that runs out of steps may have up to 50 meV left. The size correction (after Kumagai and Oba) uses a static permittivity of 17.2.", "VASP then ran DD-RSH-CAM on five of the defect's structures and on the perfect cell, with the atoms held. Those are the states that were stable in r²SCAN or might become so, and the hybrid hasn't tested any other charge. The valence-band top is the perfect cell's highest level, moved by r²SCAN's step from its k-point to the true top, and the gap of 3.1 eV is DD-RSH-CAM's by our DFT code. DD-RSH-CAM's share of exact exchange falls from 100% at short range to 17% at long range, which is the inverse of the crystal's electronic permittivity, and is half way between at 0.4 Å.", "As the Fermi level rises through the gap, the defect's charge goes from +3 to +1, then 0, then −1. (+3/+1) lies 0.72 eV above the valence-band top and 2.37 eV below the conduction-band bottom. It takes more than one electron at once (negative U), and there the charge +2 lies 0.14 eV higher. (+1/0) lies 0.92 eV above the valence-band top and 2.17 eV below the conduction-band bottom. (0/−1) lies 1.18 eV above the valence-band top and 1.91 eV below the conduction-band bottom.", "Counting from the valence-band top, the study from r²SCAN's energies, in HSE06's gap of 2.7 eV, has (+3/+1) at 0.33 eV; (+1/0) at 0.47 eV; (0/−1) at 0.95 eV. That puts (+3/+1) 2.33 eV, (+1/0) 2.19 eV and (0/−1) 1.71 eV below HSE06's conduction-band bottom.", "At a charge of −1, it has 6 Mg at 2.64 Å, where Se had 6 Mg at 2.74 Å. At a charge of 0, with one unpaired electron and 52% of the atoms' spin on one As, it has 6 Mg at 2.68 to 2.76 Å, where Se had 6 Mg at 2.74 Å. At a charge of +1, it has 6 Mg at 2.65 to 3.21 Å and 1 Se at 2.67 Å, where Se had 6 Mg at 2.74 Å, and lies 0.5 Å off the site. At a charge of +3, it has 2 Se at 2.46 Å and 2 Mg at 2.46 to 2.78 Å, where Se had 6 Mg at 2.74 Å (of which 4 Mg are now 3.00 to 4.47 Å away), and lies 1.6 Å off the site, and one Mg atom has moved 1.0 Å away from the defect's site.", "The remaining notes are on the crystal's structure and ground state.", "The crystal lies 11 meV per atom above another structure of this formula, one from the Materials Project in space group P6_3mc."]}, "run_times": {"this_property": ["Our DFT code, r²SCAN DFPT permittivity and Born charges with their ground state (2 atoms, 6×6×6 k-mesh, further k-points of its own for the field's response): 7 s on 4 vCPUs (AMD EPYC).", "Our DFT code, RPA@r²SCAN dielectric matrix at one q-point with its ground state (2 atoms, 2×2×2 k-mesh, 368 empty bands, 150 eV screening cutoff): 2 s on 4 vCPUs (AMD EPYC).", "Our DFT code, DD-RSH-CAM single point (2 atoms, 6×6×6 k-mesh): 4 s on 16 vCPUs (AMD EPYC).", "Our DFT code, DD-RSH-CAM's screened stand-in single point with band energies (2 atoms, 6×6×6 k-mesh, bands at 1 k-point): 5 s on 16 vCPUs (AMD EPYC).", "Our DFT code, r²SCAN single point (2 atoms, 6×6×6 k-mesh): 4 s on 4 vCPUs (AMD EPYC).", "Our DFT code, HSE06 single point with band energies (2 atoms, 6×6×6 k-mesh, bands at 1 k-point): 6 s on 16 vCPUs (AMD EPYC).", "Our DFT code, r²SCAN single point with band energies (2 atoms, 432 k-points, bands at 4 k-points): 6 s on 4 vCPUs (AMD EPYC).", "Our DFT code, r²SCAN DFPT Γ-point phonons, permittivity and Born charges with their ground state (2 atoms, 6×6×6 k-mesh, further k-points of its own for the field's response): 9 s on 4 vCPUs (Intel Xeon).", "pydefect, finite-size charge corrections, 21 runs: 2 to 4 s each on 4 vCPUs, summing to 56 s.", "Its runs, timed or not, include those on the perfect crystal, and the semilocal search for the defect's structures."]}}